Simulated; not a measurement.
{"material": "amorphous SiO₂/largely crystalline HfO₂ with an oxide layer of 75% Al and 25% Po", "family": "dipole layers between amorphous silica and largely crystalline hafnia", "design": {"dopant": "Po", "codopant": "Al", "share": 75}, "added_cations_1e14_per_cm2": {"Al": 5.44, "Po": 1.81}, "method": "Learned potentials made this structure. NEP89 quenched the two films, and PET-MAD relaxed them, and then, with every mass set to 25 u, melted the middle of the stack at 5000 K, held it at 3200 K for 4.5 ps, cooled it to 1400 K in 9 ps and then to 100 K, and relaxed it. r²SCAN at 500 eV (PAW, Γ point, dipole correction) then relaxed it for up to 12 steps, towards 0.12 eV/Å. Atoms tagged 0 stayed where the potentials put them, and those tagged 2 moved as one body. The undoped stacks' and crystalline oxides' values were calculated beforehand in the DFT code, with the same PAW files. A threshold shift is the vacuum step of a blank, which is the same stack with a layer of HfO₂, less this stack's.", "check_against_measurements": "This method missed its check: for six elements, differences between mean shifts were 0.32 V off, where 0.25 was allowed and predicting no change gives 0.44. That supports a large change's direction, and not its size. The other quantities are unchecked. Measured with Al alone, in other stacks: +40 mV for each 10¹⁴/cm² (Suarez-Segovia et al., IEEE Electron Device Letters), and +0.12 V for 0.56 nm of its oxide (Zheng et al., IEEE Transactions on Electron Devices, 2022). No measured shift was compared for Po.", "limits": "There is no silicon channel, gate metal or fixed charge, and the layer was put at the interface by hand. The potentials have no explicit long-range electrostatics. PET-MAD's energies favour large dipoles more than r²SCAN's do, so it probably exaggerates differences between layers. The slab's free faces can set its gap. The melt's height is fixed by an assumed volume for each oxide, which the added thickness mostly repeats.", "note": "This is one small glass. Its step scatters from glass to glass by 0.6 to 1.2 V, depending on the layer, so only the mean of many is a prediction. A state's shares are as the DFT code divides it among the atoms, and another division would give other shares.", "zero_of_the_shifts": "The blank only adds HfO₂ to HfO₂, which should shift nothing, yet its vacuum step lies 0.26 ± 0.05 V from that of the stack with no layer, for an unknown cause. So the zero of these shifts is unsure by about that much, and those from the blank were mostly more negative than the measured ones.", "threshold_shift_of_all_cells_V": {"mean": -0.368, "standard_error": 0.079, "cells": 126, "mean_from_the_stack_with_no_layer": -0.106}, "r2SCAN": {"vacuum_step_hafnia_less_silica_eV": -1.732, "slab_gap_eV": 3.956, "highest_filled_state_shares": {"O": 0.95, "Si": 0.03, "Hf": 0.0, "Al": 0.01, "Po": 0.0}, "lowest_empty_state_shares": {"O": 0.47, "Si": 0.01, "Hf": 0.1, "Al": 0.01, "Po": 0.4}, "threshold_shift_V": 0.03, "largest_force_left_eV_per_angstrom": 0.079, "dopants": {"Al": {"effective_coordination_number": 4.58, "oxygen_bond_angstrom": 1.847, "share_of_its_oxygens_on_Si": 0.36, "share_of_its_oxygens_on_Hf": 0.5}, "Po": {"effective_coordination_number": 3.94, "oxygen_bond_angstrom": 2.103, "share_of_its_oxygens_on_Si": 0.12, "share_of_its_oxygens_on_Hf": 0.62}}, "Si_O_Si_bridges": 43, "oxygens_on_one_Si": 10, "O_O_bonds": 0}, "structure_from_the_learned_potentials": {"cell_angstrom": [10.5, 10.5, 29.0], "elements": "O O O O O Si Si Si Si O Si Si O O O O O O O O Si Si O O Si Si O O O O Si O O Si Si O O Si O O Si Si Si Si O Si O O O O O O Si Si O O O Si O O O O O Si O O O O O Si O O Hf O Hf Hf Hf Hf O O O O O O O O O O O Hf O O O O O O O O O O O O O O Hf Hf Hf O O O O O Hf Hf Hf O O O O O Hf Hf Hf Hf Hf Hf O Hf O Hf Hf O O O O O Hf Hf O O Hf O O O Al O Al O Al O Al O O O O O O O Po O Al O Po Al O", "tags": "011010011110010011100101011000111100001111111011100001110000000000111001221111211121211221222121121212211212212121211212122122221122111121222112111111111111111111111", "positions_angstrom": [[1.5, 6.109, 8.755], [0.402, 3.445, 10.023], [9.719, 9.68, 12.043], [9.453, 1.032, 5.428], [9.738, 6.669, 15.208], [4.208, 8.184, 6.433], [9.647, 2.476, 6.223], [5.549, 7.153, 13.415], [0.409, 8.59, 11.762], [3.974, 9.532, 11.025], [7.213, 4.131, 9.693], [3.072, 6.487, 8.622], [7.533, 4.379, 8.124], [8.438, 4.194, 10.805], [8.498, 3.562, 5.81], [2.8, 2.696, 7.747], [2.086, 1.39, 9.958], [0.37, 4.801, 12.16], [4.227, 8.207, 13.379], [9.347, 2.106, 7.786], [7.524, 4.675, 6.538], [10.028, 4.608, 10.789], [7.769, 8.031, 7.867], [2.262, 2.979, 11.993], [6.704, 9.218, 7.897], [0.194, 6.98, 9.118], [0.006, 7.349, 12.717], [3.265, 4.152, 5.663], [8.193, 6.123, 6.154], [9.105, 8.671, 5.627], [1.257, 2.381, 10.931], [6.117, 3.244, 12.228], [9.193, 0.51, 9.902], [6.705, 2.054, 11.352], [9.963, 10.041, 5.94], [0.976, 9.902, 5.42], [5.645, 8.907, 6.712], [2.952, 1.328, 8.612], [5.788, 0.717, 11.226], [8.226, 4.32, 15.315], [0.492, 6.989, 14.225], [3.418, 9.392, 12.554], [9.384, 0.654, 11.478], [4.852, 5.852, 10.976], [9.161, 5.051, 17.848], [2.338, 2.895, 6.191], [8.058, 1.395, 12.076], [3.735, 6.615, 10.086], [5.911, 5.028, 10.062], [3.351, 7.867, 7.786], [0.69, 3.065, 6.058], [9.98, 10.101, 7.562], [4.397, 5.188, 6.301], [5.032, 10.313, 10.099], [5.941, 9.212, 9.339], [3.632, 0.282, 13.414], [5.934, 4.643, 6.098], [2.359, 10.478, 6.035], [3.961, 5.355, 7.869], [3.424, 9.337, 5.613], [2.252, 0.192, 7.667], [2.692, 1.472, 5.44], [4.458, 0.77, 8.876], [8.807, 7.499, 6.76], [10.143, 7.243, 7.623], [4.354, 6.725, 5.686], [0.465, 8.214, 10.161], [9.78, 5.958, 9.927], [6.87, 2.542, 9.816], [9.003, 0.622, 8.343], [7.481, 0.161, 7.914], [1.843, 9.133, 12.272], [3.844, 4.935, 23.151], [4.994, 3.184, 23.576], [7.592, 8.584, 19.306], [7.799, 1.398, 19.442], [2.584, 4.861, 15.92], [3.18, 1.769, 14.895], [10.244, 3.194, 23.58], [7.462, 7.005, 16.653], [3.783, 3.266, 19.376], [1.297, 3.256, 19.892], [2.552, 3.192, 23.527], [3.668, 3.135, 16.548], [5.314, 4.935, 21.762], [9.078, 2.965, 19.27], [9.459, 8.056, 19.107], [5.313, 8.437, 21.76], [10.24, 10.193, 23.575], [5.099, 2.866, 17.986], [7.798, 10.191, 23.525], [7.84, 8.441, 21.568], [5.315, 1.438, 21.757], [6.733, 9.821, 16.134], [2.549, 10.188, 23.522], [4.218, 0.85, 18.46], [5.402, 5.657, 14.062], [2.593, 1.444, 21.567], [3.958, 6.156, 16.478], [2.591, 8.442, 21.563], [4.208, 6.194, 19.204], [4.991, 10.187, 23.572], [4.988, 6.685, 23.575], [7.687, 1.404, 15.05], [5.417, 6.612, 17.736], [1.179, 10.194, 22.049], [2.503, 1.469, 19.392], [7.842, 4.94, 21.57], [10.24, 6.69, 23.576], [9.42, 1.895, 16.688], [7.797, 6.694, 23.526], [1.389, 8.953, 17.524], [6.432, 3.188, 22.05], [0.641, 9.769, 15.922], [1.182, 3.194, 22.052], [1.353, 10.291, 19.97], [6.949, 6.628, 19.638], [7.844, 1.443, 21.569], [5.125, 2.404, 14.326], [7.801, 3.191, 23.527], [2.67, 5.052, 19.512], [3.841, 8.436, 23.148], [9.092, 8.44, 23.153], [7.768, 4.712, 19.277], [6.428, 6.687, 22.051], [9.095, 4.94, 23.154], [2.547, 6.692, 23.518], [3.847, 1.437, 23.151], [1.388, 6.638, 19.936], [0.198, 3.281, 17.956], [6.43, 10.189, 22.05], [0.063, 8.442, 21.763], [1.206, 8.326, 14.803], [6.55, 3.071, 19.84], [6.765, 8.007, 14.097], [1.335, 1.664, 17.856], [9.095, 1.443, 23.154], [0.832, 8.453, 19.297], [0.065, 1.446, 21.764], [2.592, 4.937, 21.565], [1.177, 6.691, 22.047], [6.25, 4.644, 17.854], [1.686, 4.818, 17.765], [0.063, 4.941, 21.761], [4.97, 4.045, 13.352], [5.728, 8.659, 18.114], [7.71, 8.374, 15.531], [6.579, 1.39, 17.69], [8.173, 0.49, 16.585], [4.553, 0.472, 15.897], [8.691, 5.733, 16.27], [9.136, 9.551, 15.747], [0.569, 3.758, 15.875], [5.766, 6.896, 11.813], [1.426, 0.891, 15.113], [3.92, 4.964, 12.037], [6.697, 10.245, 20.033], [1.666, 5.812, 14.198], [9.452, 2.842, 14.822], [8.518, 10.382, 18.287], [2.116, 4.564, 12.748], [0.161, 1.558, 11.821], [5.975, 0.492, 14.281], [5.392, 10.354, 17.444], [3.109, 3.793, 14.173]]}, "structure_after_r2SCAN": {"cell_angstrom": [10.5, 10.5, 29.0], "elements": "O O O O O Si Si Si Si O Si Si O O O O O O O O Si Si O O Si Si O O O O Si O O Si Si O O Si O O Si Si Si Si O Si O O O O O O Si Si O O O Si O O O O O Si O O O O O Si O O Hf O Hf Hf Hf Hf O O O O O O O O O O O Hf O O O O O O O O O O O O O O Hf Hf Hf O O O O O Hf Hf Hf O O O O O Hf Hf Hf Hf Hf Hf O Hf O Hf Hf O O O O O Hf Hf O O Hf O O O Al O Al O Al O Al O O O O O O O Po O Al O Po Al O", "tags": "011010011110010011100101011000111100001111111011100001110000000000111001221111211121211221222121121212211212212121211212122122221122111121222112111111111111111111111", "positions_angstrom": [[1.5, 6.109, 8.755], [0.307, 3.328, 10.01], [9.594, 9.619, 12.052], [9.453, 1.032, 5.428], [9.594, 6.518, 15.194], [4.208, 8.184, 6.433], [9.647, 2.476, 6.223], [5.397, 7.07, 13.392], [0.25, 8.501, 11.745], [3.891, 9.487, 10.96], [7.151, 4.085, 9.668], [3.072, 6.487, 8.622], [7.533, 4.379, 8.124], [8.355, 4.16, 10.793], [8.498, 3.562, 5.81], [2.8, 2.696, 7.747], [2.059, 1.344, 9.942], [0.282, 4.716, 12.12], [4.076, 8.126, 13.3], [9.347, 2.106, 7.786], [7.524, 4.675, 6.538], [9.952, 4.523, 10.745], [7.769, 8.031, 7.867], [2.196, 2.913, 11.97], [6.704, 9.218, 7.897], [0.158, 6.922, 9.103], [-0.183, 7.252, 12.676], [3.265, 4.152, 5.663], [8.193, 6.123, 6.154], [9.105, 8.671, 5.627], [1.195, 2.294, 10.917], [6.058, 3.187, 12.263], [9.18, 0.49, 9.9], [6.646, 2.018, 11.358], [9.963, 10.041, 5.94], [0.976, 9.902, 5.42], [5.645, 8.907, 6.712], [2.952, 1.328, 8.612], [5.725, 0.67, 11.257], [7.951, 4.264, 15.245], [0.302, 6.909, 14.191], [3.275, 9.303, 12.459], [9.327, 0.602, 11.478], [4.783, 5.77, 10.963], [8.849, 4.936, 17.795], [2.338, 2.895, 6.191], [8.017, 1.376, 12.06], [3.703, 6.598, 10.096], [5.83, 4.95, 10.038], [3.351, 7.867, 7.786], [0.69, 3.065, 6.058], [9.98, 10.101, 7.562], [4.397, 5.188, 6.301], [4.989, 10.281, 10.089], [5.936, 9.205, 9.342], [3.437, 0.203, 13.305], [5.934, 4.643, 6.098], [2.359, 10.478, 6.035], [3.961, 5.355, 7.869], [3.424, 9.337, 5.613], [2.252, 0.192, 7.667], [2.692, 1.472, 5.44], [4.458, 0.77, 8.876], [8.807, 7.499, 6.76], [10.143, 7.243, 7.623], [4.354, 6.725, 5.686], [0.311, 8.157, 10.15], [9.754, 5.844, 9.842], [6.801, 2.498, 9.817], [9.003, 0.622, 8.343], [7.481, 0.161, 7.914], [1.717, 8.992, 12.197], [3.446, 4.802, 23.066], [4.596, 3.051, 23.491], [7.244, 8.459, 19.218], [7.43, 1.278, 19.373], [2.274, 4.735, 15.868], [2.926, 1.681, 14.754], [9.846, 3.061, 23.495], [7.242, 6.95, 16.635], [3.41, 3.136, 19.296], [0.919, 3.118, 19.804], [2.154, 3.059, 23.442], [3.347, 2.997, 16.474], [4.916, 4.802, 21.677], [8.708, 2.844, 19.186], [9.122, 7.99, 19.032], [4.915, 8.304, 21.675], [9.842, 10.06, 23.49], [4.751, 2.749, 17.928], [7.4, 10.058, 23.44], [7.442, 8.308, 21.483], [4.917, 1.306, 21.672], [6.458, 9.758, 16.093], [2.151, 10.056, 23.438], [3.875, 0.73, 18.376], [5.245, 5.59, 14.065], [2.195, 1.311, 21.483], [3.633, 6.029, 16.436], [2.193, 8.31, 21.478], [3.86, 6.08, 19.157], [4.593, 10.054, 23.488], [4.59, 6.552, 23.49], [7.42, 1.3, 14.946], [5.068, 6.49, 17.696], [0.781, 10.061, 21.965], [2.145, 1.334, 19.308], [7.444, 4.807, 21.485], [9.842, 6.557, 23.491], [9.102, 1.84, 16.6], [7.399, 6.561, 23.441], [1.096, 8.799, 17.469], [6.034, 3.055, 21.965], [0.384, 9.702, 15.895], [0.784, 3.061, 21.967], [0.985, 10.17, 19.889], [6.598, 6.507, 19.548], [7.446, 1.31, 21.484], [4.908, 2.306, 14.26], [7.403, 3.058, 23.442], [2.318, 4.929, 19.443], [3.444, 8.304, 23.063], [8.694, 8.307, 23.068], [7.418, 4.584, 19.192], [6.03, 6.554, 21.966], [8.697, 4.807, 23.069], [2.15, 6.559, 23.434], [3.449, 1.304, 23.066], [1.007, 6.487, 19.856], [-0.142, 3.163, 17.89], [6.032, 10.056, 21.965], [-0.335, 8.31, 21.678], [0.956, 8.288, 14.747], [6.176, 2.95, 19.76], [6.577, 7.963, 14.072], [0.975, 1.515, 17.774], [8.698, 1.31, 23.07], [0.504, 8.323, 19.232], [-0.333, 1.313, 21.679], [2.195, 4.804, 21.481], [0.779, 6.558, 21.962], [5.908, 4.535, 17.777], [1.358, 4.682, 17.702], [-0.335, 4.808, 21.676], [4.844, 3.969, 13.344], [5.375, 8.54, 18.01], [7.443, 8.331, 15.537], [6.238, 1.304, 17.607], [7.883, 0.426, 16.513], [4.266, 0.363, 15.794], [8.449, 5.664, 16.219], [8.882, 9.478, 15.705], [0.271, 3.647, 15.777], [5.703, 6.791, 11.815], [1.194, 0.796, 15.047], [3.827, 4.888, 12.003], [6.332, 10.113, 19.939], [1.502, 5.765, 14.148], [9.148, 2.788, 14.76], [8.19, 10.314, 18.215], [2.006, 4.507, 12.704], [0.133, 1.457, 11.84], [5.703, 0.396, 14.224], [5.07, 10.251, 17.359], [2.918, 3.739, 14.136]]}, "run_times": ["melt and quench of 2 cells with the learned potential PET-MAD, 64 runs (165 atoms): 3,810 to 7,407 s each on 4 vCPUs (AMD EPYC).", "r²SCAN relaxation, 127 runs (165 atoms): 298 to 1,766 s each on 16 vCPUs (AMD EPYC, Intel Xeon).", "HSE06 single point, 4 runs (165 atoms): 636 to 881 s each on 16 vCPUs (AMD EPYC, Intel Xeon)."]}